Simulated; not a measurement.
{"formula": "NbPd3Al2", "space_group": "P4/mmm", "property": "plasma frequency and Fermi velocity", "method": {"name": "r²SCAN", "program": "The DFT code and BoltzTraP2 26.3.1", "known_error": "In our tests on 28 metals, its plasma frequencies missed the measured ones by 13% in the median and were mostly too high, most of all in the magnets Fe and FeSn, at 1.7 and 2.6 times the measured."}, "notes": ["BoltzTraP2 interpolated the bands from 1360 irreducible k-points. The sums over the Fermi surface are at 300 K, without spin–orbit coupling. The plasma frequency is Drude's, unscreened. All electrons are taken to have one mean free path λ, which isn't calculated. Correlations that make electrons heavier are left out."], "structure": {"cell": {"a": 2.931, "c": 10.347}, "sites": [["Nb", "1a", 0, 0, 0], ["Pd", "1d", 0.5, 0.5, 0.5], ["Pd", "2h", 0.5, 0.5, 0.1941], ["Al", "2g", 0, 0, 0.3429]], "relaxed_in": "r²SCAN", "starting_structure": "a calculated one from the Alexandria database"}, "values": {"plasma_frequency_eV": 6.34, "rms_fermi_velocity_1e5_m_per_s": 6.31, "resistivity_times_mean_free_path_1e-16_ohm_m2": 8.25, "lowest_plasma_frequency_eV": 5.42, "highest_plasma_frequency_eV": 6.75, "resistivity_times_mean_free_path_along_best_axis_1e-16_ohm_m2": 7.1, "resistivity_times_mean_free_path_along_worst_axis_1e-16_ohm_m2": 12.3}, "ground_state": {"method": "r²SCAN", "program": "dft", "energy_above_hull_meV_per_atom": 35, "magnetic_order": "none"}, "notes_on_the_results": {"notes": ["The plasma frequency is 6.75 eV in the ab plane and 5.42 along c, with a root mean square of 6.34. On their own k-mesh, these sums have 0.57 states per eV and atom at the Fermi level.", "The resistivity times λ is 7.10 × 10⁻¹⁶ Ω m² in the ab plane and 12.3 along c, with a harmonic mean of 8.25."]}, "run_times": {"this_property": ["r²SCAN single point with band energies, 5 runs (6 atoms, 484 k-points): from 12 s (bands at 90 k-points) to 16 s (bands at 320 k-points) on 4 vCPUs (AMD EPYC), summing to 68 s.", "r²SCAN single point with band energies, 2 runs (6 atoms, 484 k-points): 6 s (bands at 540 k-points) and 12 s (bands at 1,360 k-points) on 16 vCPUs (AMD EPYC).", "BoltzTraP2, band interpolation and Boltzmann transport, 4 runs (6 atoms, 5 bands): from 13 s (225 irreducible k-points) to 26 s (1,360 irreducible k-points) on 4 vCPUs (AMD EPYC), summing to 67 s.", "Together these used 14 vCPU-minutes."]}}